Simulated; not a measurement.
{"formula": "LuPtIn", "space_group": "P-62m", "property": "orbital make-up of the electronic states", "method": {"name": "r²SCAN, with Löwdin's projections of the states", "program": "our DFT code", "known_error": "In our tests on 61 crystals, our DFT code and VASP agreed within 0.05 eV on a centre and 1 point on a share nine times in ten, but another choice of orbitals often changes a share by 10 to 60% of itself, and typically moves a centre by 0.1 eV, or by 0.3 for an early metal's d and 0.7 for a metal's p."}, "notes": ["Our DFT code projects the states on free atoms' orbitals, made orthogonal by Löwdin's method, and our own script averages over energy, so counts and shares are approximate.", "A shell's centre is the mean energy of the middle 80% of its filled states, over all its element's atoms, and its marks are the means around their 10% and 90% points. Its count includes its share of the bonds, so a formally empty shell has one too.", "Energies are from the Fermi level, and states are counted down to −12 eV, or −17 for Lu 5d, In 5s and In 5p. A shell may have gaps between its marks, so its centre is a mean and needn't be a level. Weight in a distant band can pull a mark far out, and the centre too.", "Densities of states are of both spins, and are converged to about 5%, except beside narrow peaks and in dips. Those at the Fermi level are averaged over about 0.1 eV, so beside a steep edge they take in its tail.", "The rest of the states lies in shells that aren't named, such as most elements' outer s, or in no orbital, as between the atoms. Most metals' empty p shells aren't projected on, so their neighbours' counts and shares take in part of that weight.", "The d shell of Lu is wide enough to take in part of the neighbours' states, so its weight in the filled states and at the Fermi level can be too high.", "r²SCAN puts Lu's filled 4f levels too high, so their centre is too shallow.", "These states are calculated without spin–orbit coupling, which would split In 5p, Lu 4f and Pt 5d."], "structure": {"cell": {"a": 7.573, "c": 3.762}, "sites": [["Lu", "3f", 0.404, 0, 0], ["Pt", "1a", 0, 0, 0], ["Pt", "2d", "1/3", "2/3", 0.5], ["In", "3g", 0.7365, 0, 0.5]], "relaxed_in": "r²SCAN", "starting_structure": "a calculated one from the Materials Project"}, "values": {"filled_shells": {"Lu 5d": {"electrons_per_atom": 2.1, "centre_eV": -2.84, "lower_mark_eV": -6.3, "upper_mark_eV": -0.3}, "Lu 4f": {"electrons_per_atom": 14.0, "centre_eV": -5.07, "lower_mark_eV": -5.1, "upper_mark_eV": -5.0}, "Pt 5d": {"electrons_per_atom": 9.0, "centre_eV": -3.5, "lower_mark_eV": -4.7, "upper_mark_eV": -2.3}, "In 5s": {"electrons_per_atom": 1.1, "centre_eV": -6.14, "lower_mark_eV": -8.4, "upper_mark_eV": -1.8}, "In 5p": {"electrons_per_atom": 2.3, "centre_eV": -2.99, "lower_mark_eV": -6.4, "upper_mark_eV": -0.4}}, "states_at_the_fermi_level_per_eV_per_atom": 0.67, "mean_states_per_eV_per_atom_in_ranges_from_the_fermi_level": {"−1.5 to 0 eV": 0.48, "−0.3 to 0 eV": 0.63, "0 to 0.3 eV": 0.54, "0 to 1.5 eV": 0.31}, "shares_at_the_fermi_level_percent": {"Lu 5d": 43, "In 5p": 35, "Pt 5d": 11, "In 5s": 1, "the rest": 10}, "states_at_the_fermi_level_per_eV_per_atom_of_its_element": {"Lu 5d": 0.87, "Lu 4f": 0.004, "Pt 5d": 0.22, "In 5s": 0.023, "In 5p": 0.7}}, "ground_state": {"method": "r²SCAN", "program": "our DFT code", "energy_above_hull_meV_per_atom": 0, "magnetic_order": "none"}, "notes_on_the_results": {"notes": ["Within 1.5 eV of the Fermi level the density of states, per eV and atom and averaged over about 0.1 eV, is highest (0.69) at −0.10 eV. It stays above half of that from −0.78 to +0.38 eV. Within 1.5 eV of the Fermi level it is lowest (0.20) at +1.10 eV."]}, "run_times": {"this_property": ["Our DFT code, r²SCAN single point with density of states (9 atoms, 360 k-points, 1,800-point k-mesh for the density of states): 36 s on 16 vCPUs (AMD EPYC)."]}}